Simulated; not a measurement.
{"formula": "Na3Mn3TaSe8", "space_group": "R-3m", "property": "band gap", "method": {"name": "HSE06, without phonons or spin–orbit coupling", "program": "dft", "known_error": "In our tests HSE06 and r²SCAN disagreed on which magnets are half-metals, as on Co₂MnSi and Co₂FeSi, and we have no test of one spin's gap against measurement."}, "notes": ["HSE06 exaggerates a metal's splitting of the spins, and can make a half-metal of one that really has no such gap, or no moments.", "The calculation keeps the crystal's symmetry, so it could miss a gap that needs orbitals or charges to order, or atoms to pair.", "Spin–orbit coupling, which is left out, can open a gap in a partly filled 4d or 5d shell.", "The remaining notes are on the crystal's structure and ground state.", "Without a U, r²SCAN can turn an insulating sulfide or selenide with moments into a metal, as r²SCAN did GaV₄S₈ in our tests, though most such metals had no gap in HSE06 either.", "r²SCAN can give a metal moments that are too large, or that the real one lacks, and can choose the wrong order."], "caution": "The crystal's structure or ground state is in some doubt; see the notes after the results.", "values": {"band_gap_eV": 0.0, "gap_of_one_spin_eV": 1.7}, "structure": {"cell": {"a": 7.561, "c": 20.934}, "sites": [["Na", "9d", 0.5, 0, 0.5], ["Mn", "9e", 0.5, 0, 0], ["Ta", "3a", 0, 0, 0], ["Se", "6c", 0, 0, 0.2649], ["Se", "18h", 0.1637, 0.8363, 0.0697]], "relaxed_in": "r²SCAN", "starting_structure": "a calculated one from the Alexandria database"}, "ground_state": {"method": "r²SCAN", "program": "dft", "energy_above_hull_meV_per_atom": 22, "band_gap_eV": 0.0, "band_gap_with_spin_orbit_eV": 0.0, "magnetic_order": "ferromagnetic", "kind_of_order_is_decided_in_this_method": false}, "notes_on_the_results": {"notes": ["It is a half-metal in HSE06: the minority spin has a gap of 1.70 eV, with the Fermi level about 0.5 eV above the gap's lower edge.", "In r²SCAN it is a half-metal too.", "The remaining notes are on the crystal's structure and ground state.", "The magnetic order is undecided, since the lowest states are too close to rank with confidence."]}, "run_times": {"this_property": ["HSE06 single point with band energies (15 atoms, 4×4×4 k-mesh, bands at 3 k-points, spin-polarised): 2.4 min on 16 vCPUs (Intel Xeon).", "HSE06 single point with band energies (15 atoms, 4×4×4 k-mesh, bands at 3 k-points, spin-polarised): 2.1 min on 32 vCPUs (Intel Xeon).", "PBEsol+U single point, 4 runs (15 atoms, 2×2×2 k-mesh, spin-polarised): 9 to 13 s each on 4 vCPUs (Intel Xeon), summing to 42 s.", "PBEsol+U search for the lowest filling of the orbitals (15 atoms, 2×2×2 k-mesh, spin-polarised, light settings): 77 s on 4 vCPUs (Intel Xeon).", "Together these used 1.9 vCPU-hours."]}}